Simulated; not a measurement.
{"formula": "Ti6C2ON3", "space_group": "C2/m", "property": "plasma frequency and Fermi velocity", "method": {"name": "r²SCAN", "program": "The DFT code and BoltzTraP2 26.3.1", "known_error": "In our tests on 28 metals, its plasma frequencies missed the measured ones by 13% in the median and were mostly too high, most of all in the magnets Fe and FeSn, at 1.7 and 2.6 times the measured."}, "notes": ["BoltzTraP2 interpolated the bands from 553 irreducible k-points. The sums over the Fermi surface are at 300 K, without spin–orbit coupling. The plasma frequency is Drude's, unscreened. All electrons are taken to have one mean free path λ, which isn't calculated. Correlations that make electrons heavier are left out."], "structure": {"cell": {"a": 5.248, "b": 9.069, "c": 5.233, "beta": 109.75}, "sites": [["Ti", "4i", 0.2654, 0, 0.7385], ["Ti", "8j", 0.2417, 0.3247, 0.7527], ["C", "4g", 0, 0.3342, 0], ["O", "2a", 0, 0, 0], ["N", "2d", 0, 0.5, 0.5], ["N", "4h", 0, 0.1668, 0.5]], "relaxed_in": "r²SCAN", "starting_structure": "a calculated one from the Alexandria database"}, "values": {"plasma_frequency_eV": 4.1, "rms_fermi_velocity_1e5_m_per_s": 4.94, "resistivity_times_mean_free_path_1e-16_ohm_m2": 15.3, "lowest_plasma_frequency_eV": 2.95, "highest_plasma_frequency_eV": 5.3, "resistivity_times_mean_free_path_along_best_axis_1e-16_ohm_m2": 9.7, "resistivity_times_mean_free_path_along_worst_axis_1e-16_ohm_m2": 27.6}, "ground_state": {"method": "r²SCAN", "program": "dft", "energy_above_hull_meV_per_atom": 0, "magnetic_order": "none"}, "notes_on_the_results": {"notes": ["The plasma frequency is 5.30 eV at 10° from [101], 3.68 along b and 2.95 at 10° from [10−1], with a root mean square of 4.10. On their own k-mesh, these sums have 0.26 states per eV and atom at the Fermi level.", "The resistivity times λ is 9.70 × 10⁻¹⁶ Ω m² at 10° from [101], 17.5 along b and 27.6 at 9° from [10−1], with a harmonic mean of 15.3."]}, "run_times": {"this_property": ["r²SCAN single point with band energies, 3 runs (12 atoms, 448 k-points): from 11 s (bands at 183 k-points) to 17 s (bands at 553 k-points) on 16 vCPUs (AMD EPYC), summing to 41 s.", "BoltzTraP2, band interpolation and Boltzmann transport, 2 runs (12 atoms, 6 bands): 7 s (183 irreducible k-points) and 11 s (553 irreducible k-points) on 4 vCPUs (AMD EPYC).", "Together these used 12 vCPU-minutes."]}}